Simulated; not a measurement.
{"formula": "Y3Ag3In8", "space_group": "Immm", "property": "relaxed structure and formation energy", "method": {"name": "r²SCAN", "program": "dft", "known_error": "On alloys and other crystals with few anions or none in our tests, it missed measured formation enthalpies by 0.05 eV per atom and volumes by 1.5% on average. Its competing phases and elements may have used any of our builds. Put on one zero, their energies agreed within 0.13 meV per atom in nine of ten, but about one magnetic run in fifty ended in another state."}, "notes": ["A learned potential took the relaxation's first steps, and DFT finished it. No distortion of lower symmetry was looked for, except any that an order of spins or orbitals brings, so the crystal may be unstable against one.", "The hull is built from a list of measured and predicted phases of these elements, in the same method. Most of those were relaxed by a learned potential and then loosely by DFT, which in a few left the potential's cell as it was.", "In our tests the cohesive energies of 22 transition metals missed by 0.4 eV per atom on average, and a compound carries its elements' errors in proportion.", "The states at the Fermi level are averaged over about 0.1 eV.", "A label such as Y1 counts that element's sites, in the structure's order.", "The formation energy is relative to hcp Y (ferromagnetic in r²SCAN, unlike the real metal; the moments lower that metal by about 40 meV per Y atom), fcc Ag and tetragonal In.", "Our list of phases has no other structure of this formula, so none was compared."], "values": {"formation_energy_eV_per_atom": -0.384, "energy_above_hull_meV_per_atom": 52, "cohesive_energy_eV_per_atom": 3.25, "band_gap_eV": 0.0, "states_at_fermi_level_per_eV_per_atom": 0.35, "unenhanced_sommerfeld_coefficient_mJ_per_K2_per_mol_of_atoms": 0.83, "density_g_per_cm3": 7.63, "volume_Å3_per_atom": 23.44, "magnetic_order": "none", "dimensions_of_bonding": 3, "is_polar": false, "nearest_neighbours_Å": {"Ag–In": 2.83, "Ag–Ag": 2.86, "In–In": 2.87, "Y–Ag": 3.23, "Y–In": 3.3}, "neighbours": {"Y1": "12 In (8 at 3.31 and 4 at 3.66 Å) and 2 Y at 3.89 Å", "Y2": "4 Ag (2 at 3.23 and 2 at 3.60 Å), 10 In (4 at 3.30, 4 at 3.39 and 2 at 3.77 Å) and 1 Y at 3.89 Å", "Ag1": "4 In at 2.83 Å, 4 Ag at 2.86 Å and 4 Y at 3.60 Å", "Ag2": "3 Ag (2 at 2.86 and 1 at 3.36 Å), 6 In (2 at 2.90 and 4 at 3.00 Å) and 2 Y at 3.23 Å", "In1": "3 Ag (1 at 2.83 and 2 at 3.00 Å), 3 In (2 at 2.89 and 1 at 3.02 Å) and 4 Y (2 at 3.30, 1 at 3.66 and 1 at 3.77 Å) [1 more In at 3.68 Å]", "In2": "4 In (1 at 2.87, 2 at 2.89 and 1 at 3.02 Å), 1 Ag at 2.90 Å and 4 Y (2 at 3.31 and 2 at 3.39 Å)"}, "lowest_mixture_of_other_formulas": [{"formula": "YIn3", "space_group": "Pm-3m", "share_of_atoms": 0.679, "formation_energy_eV_per_atom": -0.528, "structure_is_from": "the Materials Project"}, {"formula": "YAg2In", "space_group": "Fm-3m", "share_of_atoms": 0.179, "formation_energy_eV_per_atom": -0.41, "structure_is_from": "the Materials Project"}, {"formula": "Ag7In", "space_group": "Fm-3m", "share_of_atoms": 0.143, "formation_energy_eV_per_atom": -0.032, "structure_is_from": "Alexandria"}], "energy_above_that_mixture_meV_per_atom": 52}, "structure": {"cell": {"a": 4.639, "b": 10.64, "c": 13.299}, "sites": [["Y", "2a", 0, 0, 0], ["Y", "4i", 0, 0, 0.2925], ["Ag", "2d", 0.5, 0, 0.5], ["Ag", "4h", 0, 0.1579, 0.5], ["In", "8l", 0, 0.2974, 0.1384], ["In", "8l", 0, 0.3653, 0.3588]], "relaxed_in": "r²SCAN", "before_relaxation": {"source": "a guess, made by putting other elements into a known structure and scaling its cell", "space_group": "Immm", "cell": {"a": 4.735, "b": 10.098, "c": 13.652}, "sites": [["Y", "2a", 0, 0, 0], ["Y", "4i", 0, 0, 0.2958], ["Ag", "2d", 0.5, 0, 0.5], ["Ag", "4h", 0, 0.1643, 0.5], ["In", "8l", 0, 0.2926, 0.1367], ["In", "8l", 0, 0.3623, 0.3509]]}}, "notes_on_the_results": {"notes": ["No lower state came from starting with parallel or opposed spins."]}, "run_times": {"relaxation_and_ground_state": ["The learned potential PET-MAD, first guess at the structure, which DFT may not use (14 atoms): 11 s on 4 vCPUs (AMD EPYC).", "r²SCAN single point, 6 runs (14 atoms): from 8 s (96 k-points, light settings) to 17 s (96 k-points, spin-polarised, light settings) on 4 vCPUs (AMD EPYC), summing to 85 s.", "r²SCAN single point, 5 runs: from 12 s to 40 s (both of those: 28 atoms, 48 k-points, spin-polarised, light settings) on 16 vCPUs, summing to 2.2 min.", "r²SCAN relaxation, 2 runs (14 atoms): 12 s (135 k-points, 6 steps) and 14 s (288 k-points, 4 steps) on 16 vCPUs (AMD EPYC).", "r²SCAN single point with band energies (14 atoms, 135 k-points, bands at 148 k-points): 24 s on 16 vCPUs (AMD EPYC).", "Together these used 54 vCPU-minutes."]}}